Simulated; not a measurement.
{"formula": "Cr4OF11", "space_group": "P2", "property": "electric field gradients and quadrupole couplings", "method": {"name": "r²SCAN+U (U = 1 eV on Cr)", "program": "dft", "known_error": "In our tests on 74 crystals, none a known magnet or with a U, 83 quadrupole couplings lay typically 10% from the measured ones, but small ones can be far off, and in four salts with nearly degenerate d orbitals Fe's Mössbauer splittings were mostly 1.6 to 3 times too large."}, "notes": ["The gradients are for atoms at rest. Vzz is the tensor's principal value of largest size. A coupling is the size of eQVzz/h, for the isotope's tabulated quadrupole moment Q (Stone, IAEA, INDC(NDS)-0833, 2021). A site's number counts its element's sites in the structure's order.", "The gradients are those of the magnetic state, whose order, uneven filling of the orbitals or slight distortion can give a site a gradient or an asymmetry that the structure's symmetry forbids. Where it makes a site's atoms differ, the largest is given. An NQR line leaves out the hyperfine field of that order, which would split it.", "The remaining notes are on the crystal's structure and ground state.", "In our tests on five chlorides and bromides, the gap in r²SCAN with a U was up to 1.5 eV too narrow. We have tested no fluoride, whose gap may be several eV too narrow.", "r²SCAN+U can choose the wrong magnetic order, or give one to a crystal that really has none."], "caution": "Some of these results are doubtful; see the notes after them.", "values": {"sites": {"Cr1": {"Vzz_1e21_V_per_m2": 4.69, "asymmetry": 0.68, "isotope": "53Cr", "quadrupole_coupling_size_MHz": 17.0, "highest_NQR_line_MHz": 9.14}, "Cr2": {"Vzz_1e21_V_per_m2": -0.66, "asymmetry": 0.66, "isotope": "53Cr", "quadrupole_coupling_size_MHz": 2.39, "highest_NQR_line_MHz": 1.28}, "O": {"Vzz_1e21_V_per_m2": -11.4, "asymmetry": 0.95, "Vzz_axis": "along b", "isotope": "17O", "quadrupole_coupling_size_MHz": 7.03, "highest_NQR_line_MHz": 1.88}, "F1": {"Vzz_1e21_V_per_m2": 11.6, "asymmetry": 0.05}, "F2": {"Vzz_1e21_V_per_m2": 11.8, "asymmetry": 0.39}, "F3": {"Vzz_1e21_V_per_m2": 12.3, "asymmetry": 0.4}, "F4": {"Vzz_1e21_V_per_m2": 13.2, "asymmetry": 0.31}, "F5": {"Vzz_1e21_V_per_m2": 12.9, "asymmetry": 0.37}, "F6": {"Vzz_1e21_V_per_m2": 12.9, "asymmetry": 0.37}, "F7": {"Vzz_1e21_V_per_m2": 13.3, "asymmetry": 0.28}}}, "structure": {"cell": {"a": 5.251, "b": 4.929, "c": 7.094, "beta": 95.22}, "sites": [["Cr", "2e", 0.0004, 0, 0.2375], ["Cr", "2e", 0.4992, 0.4951, 0.7498], ["O", "1a", 0, 0.126, 0], ["F", "1b", 0, 0.8792, 0.5], ["F", "1c", 0.5, 0.3557, 0], ["F", "1d", 0.5, 0.6328, 0.5], ["F", "2e", 0.1838, 0.6791, 0.1838], ["F", "2e", 0.1845, 0.3106, 0.6853], ["F", "2e", 0.315, 0.1803, 0.3164], ["F", "2e", 0.3152, 0.8107, 0.8175]], "relaxed_in": "r²SCAN+U (U = 1 eV on Cr)", "starting_structure": "a calculated one from the Alexandria database"}, "ground_state": {"method": "r²SCAN+U", "program": "dft", "energy_above_hull_meV_per_atom": 30, "magnetic_order": "ferromagnetic", "kind_of_order_is_decided_in_this_method": false}, "notes_on_the_results": {"notes": ["By Löwdin's projections, O's p orbital along the axis of Vzz holds 1.76 electrons, and the two across it 1.45 each on average. These counts move charge from anions to cations, so they compare only between sites with like neighbours, and to about 0.03 electron. In our tests such counts followed large changes of a gradient, but not always those of about 10%.", "Where the asymmetry is near 1, Vzz's sign and axis say little.", "The remaining notes are on the crystal's structure and ground state.", "The magnetic order is undecided, since the lowest states are too close to rank with confidence.", "The electrons with a U may settle in several states, and this is the lowest that a search found in this cell."]}, "run_times": {"this_property": ["r²SCAN+U single point with electric field gradients (16 atoms, 200 k-points, spin-polarised): 43 s on 16 vCPUs (AMD EPYC).", "r²SCAN+U single point (16 atoms, 200 k-points, spin-polarised): 44 s on 16 vCPUs (AMD EPYC).", "Together these used 23 vCPU-minutes."]}}